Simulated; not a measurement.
{"material": "Al₃Sc(111) on LiYF₄(112) (scheelite structure)", "family": "metal films on oxides and halides", "design": {"metal": "Al3Sc(111)", "substrate": "LiYF4(112)"}, "interface": "Al₃Sc(111) on LiYF₄(112) (scheelite structure)", "metal_structure": "L1₂", "model": "A clean film on a clean face, at 0 K. It is strained to a common cell with at least six of its atoms to a layer, and never to a smaller one or a multiple of that, even where the two lattices match, so it usually meets the face at many different sites. The work of adhesion is the work to part them, or twice the metal's surface energy if that is less. The contact angle follows from it by the Young–Dupré equation.", "method": "r²SCAN+rVV10 with PAW at 450 eV, in the DFT code. The learned potential PET-MAD searched for the face's reconstruction and the film's placing, and DFT relaxed the lowest that it found, with the ceramic's lower half held and the film's outer layers rigid. There is no dipole correction. Each material's crystal and surface energy, and an insulator's band edges, were calculated once beforehand, and aren't among this design's timed runs.", "check_against_measurements": {"summary": "The work of adhesion was compared with published wetting, mostly read at second hand (Harding 1970, Ogino 1973, Li 1992, Gladkikh 2015, and others). Nearly all is of liquid drops, whose works were divided by 0.78, the median ratio of the liquids' measured tensions to the calculated surface energies. On 46 pairs, changes were 0.73 J/m² off, against 0.84 for predicting none, but changes of substrate alone were no better than predicting none, and Fe, Co and Ni on silica came out about 1 J/m² too low. So the least change is supported only for a change of metal. A single contact angle, fitted to all pairs, does better, at 0.60. Pairs that reacted in the laboratory were left out, though some are allowed here, such as Ti on MgO. The angle was not scored, and the height and the barrier are unchecked. Three pairs that were found later, on Y₂O₃ and BaTiO₃, were missed by 0.4 to 0.6 J/m², and leave those figures nearly as they are. Only 16 of the listed crystals were compared, so the rest are unchecked, as are films of Sb, Bi and compounds.", "properties": {"work of adhesion": {"bar": "missed, with an error in a change of 0.73 J/m² where at most 0.45 was allowed, and 73% of signs right where 80% were needed", "least_change_taken_as_resolved": "0.8 J/m²"}}, "failed": {"a work of adhesion's change between two substrates": "an error in a change of 0.68 J/m², against a bar of 0.45 and 0.60 for predicting no change"}}, "warnings": ["To fit the cell, the film is strained by over 7% in one direction, far more than a thick film would hold. The work to part is that strained film's, while the metal's surface energy, which sets the contact angle and caps the work of adhesion, is the unstrained one.", "The film is perfectly ordered, and none of its elements is let gather at a face. Its contact angle is only formal."], "work_of_adhesion_J_per_m2": 0.55, "work_to_part_J_per_m2": 0.55, "work_to_part_before_sides_relax_J_per_m2": 0.94, "work_to_part_by_PET_MAD_J_per_m2": 0.48, "given_back_as_sides_relax_J_per_m2": {"film": 0.12, "ceramic": 0.28}, "contact_angle_degrees": 129, "metal_surface_energy_J_per_m2": 1.5, "ceramic_surface_energy_mean_of_both_faces_J_per_m2": 0.75, "first_layer_above_highest_ceramic_atom_angstrom": 1.96, "first_layer_to_nearest_ceramic_atom": {"Al–F": {"least_angstrom": 2.0, "mean_angstrom": 3.15, "film_atoms": 15, "film_atoms_near_the_least": 2, "near_means_within_angstrom": 0.35}, "Al–Li": {"least_angstrom": 3.31, "mean_angstrom": 3.91, "film_atoms": 15, "film_atoms_near_the_least": 6, "near_means_within_angstrom": 0.35}, "Al–Y": {"least_angstrom": 3.43, "mean_angstrom": 4.05, "film_atoms": 15, "film_atoms_near_the_least": 6, "near_means_within_angstrom": 0.35}, "Sc–F": {"least_angstrom": 2.07, "mean_angstrom": 2.18, "film_atoms": 5, "film_atoms_near_the_least": 5, "near_means_within_angstrom": 0.35}, "Sc–Li": {"least_angstrom": 3.42, "mean_angstrom": 4.0, "film_atoms": 5, "film_atoms_near_the_least": 2, "near_means_within_angstrom": 0.35}, "Sc–Y": {"least_angstrom": 3.56, "mean_angstrom": 3.76, "film_atoms": 5, "film_atoms_near_the_least": 4, "near_means_within_angstrom": 0.35}}, "in_the_top_angstrom_of_a_cell_of_the_bare_face": "4 F", "area_angstrom2": 140.8, "film_principal_strains": [0.0509, -0.0705], "angle_as_laid_between_film_shortest_in_plane_bond_and_face_shortest_repeat_degrees": 15.7, "k_mesh": [3, 2, 1], "electron_barrier_with_HSE06_edges_eV": 3.36, "ceramic_HSE06_gap_on_its_mesh_eV": 10.41, "barrier_range_over_the_middle_atoms_eV": 0.69, "barrier_definition": "The bulk's HSE06 conduction edge, lined up on the electrostatic potential at the slab's middle atoms, less the slab's r²SCAN+rVV10 Fermi level. The range is the span of those atoms' line-ups. That span is between single sites of a thin, relaxed slab, and isn't the mean's error. In 173 test designs the innermost atoms alone moved the mean by at most about 0.25 eV.", "bulk_HSE06_and_r2SCAN_edges_seconds_on_16_CPUs": 134, "crystals": ["LiYF₄ is indexed in I41/a, with a = 5.135 Å, c = 10.692 Å, as DFT relaxed it. It started from the Crystallography Open Database's entry 2001129, which PET-MAD relaxed first.", "Al₃Sc is indexed in Pm-3m, with a = 4.079 Å, as DFT relaxed it. It started from the Materials Project's entry mp-2121, which PET-MAD relaxed first."], "structure_relaxed_by_PET_MAD": {"cell_angstrom": [[-7.261, 6.462, 0.0], [-7.261, -12.925, 0.0], [0.0, 0.0, 28.776]], "elements": ["F", "F", "F", "F", "F", "F", "F", "F", "F", "F", "F", "F", "Li", "Li", "Li", "Li", "Li", "Li", "Y", "Y", "Y", "Y", "Y", "Y", "F", "F", "F", "F", "F", "F", "F", "F", "F", "F", "F", "F", "F", "F", "F", "F", "F", "F", "F", "F", "F", "F", "F", "F", "Li", "Li", "Li", "Li", "Li", "Li", "Y", "Y", "Y", "Y", "Y", "Y", "F", "F", "F", "F", "F", "F", "F", "F", "F", "F", "F", "F", "F", "F", "F", "F", "F", "F", "F", "F", "F", "F", "F", "F", "Li", "Li", "Li", "Li", "Li", "Li", "Y", "Y", "Y", "Y", "Y", "Y", "F", "F", "F", "F", "F", "F", "F", "F", "F", "F", "F", "F", "Al", "Al", "Al", "Al", "Al", "Al", "Al", "Al", "Al", "Al", "Al", "Al", "Al", "Al", "Al", "Sc", "Sc", "Sc", "Sc", "Sc", "Al", "Al", "Al", "Al", "Al", "Al", "Al", "Al", "Al", "Al", "Al", "Al", "Al", "Al", "Al", "Sc", "Sc", "Sc", "Sc", "Sc", "Al", "Al", "Al", "Al", "Al", "Al", "Al", "Al", "Al", "Al", "Al", "Al", "Al", "Al", "Al", "Sc", "Sc", "Sc", "Sc", "Sc", "Al", "Al", "Al", "Al", "Al", "Al", "Al", "Al", "Al", "Al", "Al", "Al", "Al", "Al", "Al", "Sc", "Sc", "Sc", "Sc", "Sc"], "positions_angstrom": [[-8.459, -5.653, 5.5], [-1.198, 0.809, 5.5], [-8.459, 0.809, 5.5], [-12.896, -5.433, 5.938], [-5.635, 1.029, 5.938], [-5.635, -5.433, 5.938], [-10.982, -1.295, 5.834], [-10.982, -7.757, 5.834], [-3.721, -1.295, 5.834], [-7.106, -8.415, 6.214], [-7.106, 4.51, 6.214], [-7.106, -1.952, 6.214], [-5.363, -7.232, 6.499], [-12.624, -7.232, 6.499], [-5.363, -0.77, 6.499], [-10.995, -4.193, 6.659], [-3.734, 2.269, 6.659], [-3.734, -4.193, 6.659], [-9.093, -0.933, 6.69], [-9.093, -7.395, 6.69], [-1.832, -0.933, 6.69], [-7.234, -4.217, 6.705], [-7.234, -10.68, 6.705], [-7.234, 2.245, 6.705], [-9.295, -3.234, 6.669], [-9.295, -9.696, 6.669], [-2.033, -3.234, 6.669], [-12.498, -3.502, 7.533], [-5.236, 2.961, 7.533], [-5.236, -3.502, 7.533], [-10.359, -5.683, 7.56], [-3.098, 0.779, 7.56], [-10.359, 0.779, 7.56], [-7.612, -6.054, 7.892], [-7.612, -12.516, 7.892], [-7.612, 0.409, 7.892], [-5.026, -7.472, 8.483], [-12.287, -7.472, 8.483], [-5.026, -1.01, 8.483], [-9.491, -1.293, 8.842], [-9.491, -7.755, 8.842], [-2.23, -1.293, 8.842], [-7.491, -3.393, 8.804], [-7.491, -9.855, 8.804], [-7.491, 3.07, 8.804], [-10.683, -3.844, 9.544], [-3.422, 2.619, 9.544], [-3.422, -3.844, 9.544], [-9.077, -2.888, 9.684], [-9.077, -9.35, 9.684], [-1.815, -2.888, 9.684], [-7.261, -6.119, 9.683], [-7.261, -12.582, 9.683], [-7.261, 0.343, 9.683], [-5.446, -9.35, 9.684], [-5.446, 3.574, 9.684], [-5.446, -2.888, 9.684], [-10.892, -6.119, 9.683], [-3.631, 0.343, 9.683], [-3.631, -6.119, 9.683], [-12.924, -5.144, 9.887], [-5.643, 1.305, 9.882], [-5.667, -5.138, 9.943], [-8.886, -5.664, 10.583], [-1.607, 0.823, 10.646], [-8.801, 0.818, 10.524], [-6.807, -7.692, 10.551], [-6.9, 5.188, 10.543], [-6.774, -1.279, 10.689], [-11.307, -1.498, 10.911], [-11.374, -7.999, 10.916], [-4.018, -1.54, 10.855], [-8.496, -3.123, 11.552], [-8.526, -9.506, 11.522], [-8.799, 3.428, 11.625], [-5.852, -9.681, 11.914], [-6.057, 3.129, 11.862], [-5.729, -3.28, 12.043], [-11.182, -5.606, 11.919], [-3.838, 0.828, 11.972], [-3.735, -5.396, 11.808], [-6.995, -12.28, 12.719], [-6.903, 0.535, 12.75], [-7.034, -5.794, 12.631], [-12.572, -4.744, 12.811], [-5.128, 1.871, 12.88], [-5.338, -5.004, 12.616], [-10.824, -1.756, 12.714], [-10.973, -8.113, 12.787], [-3.721, -1.069, 12.569], [-9.194, -4.943, 12.698], [-9.07, -11.269, 12.742], [-8.926, 1.432, 12.637], [-7.108, -1.739, 12.848], [-7.176, -8.032, 12.692], [-7.303, 4.845, 12.664], [-9.147, -0.818, 12.894], [-9.244, -7.234, 12.89], [-1.994, -0.642, 13.003], [-5.119, -7.468, 13.678], [-12.735, -7.955, 13.835], [-5.037, -1.084, 13.793], [-10.715, -3.484, 13.289], [-3.445, 3.026, 13.137], [-3.161, -4.927, 14.174], [-8.046, -3.546, 14.007], [-7.679, -9.804, 13.949], [-7.866, 3.0, 13.972], [-9.387, -1.473, 16.26], [-10.674, 3.716, 16.315], [-13.616, -5.424, 16.257], [-15.208, -0.249, 16.066], [-19.544, -4.148, 16.194], [-14.633, 6.869, 16.145], [-15.865, -7.277, 16.11], [-11.673, -3.484, 16.124], [-13.092, 1.646, 16.265], [-17.435, -2.209, 16.22], [-13.895, 4.304, 16.33], [-7.986, 3.025, 15.981], [-18.021, 0.435, 16.021], [-12.465, -0.924, 15.647], [-16.851, -4.834, 16.185], [-10.241, 1.078, 16.192], [-11.758, 6.132, 15.869], [-14.614, -2.916, 16.119], [-15.946, 2.388, 16.102], [-12.983, -7.995, 16.01], [-11.854, 0.661, 18.564], [-13.261, 5.844, 18.498], [-16.214, -3.235, 18.525], [-10.38, -4.516, 18.478], [-14.722, -8.376, 18.474], [-9.615, 2.615, 18.557], [-18.368, -5.175, 18.475], [-13.988, -1.276, 18.467], [-15.468, 3.886, 18.557], [-12.492, -6.462, 18.503], [-8.906, 0.012, 18.528], [-10.328, 5.228, 18.49], [-13.24, -3.861, 18.516], [-14.711, 1.302, 18.515], [-19.065, -2.588, 18.504], [-12.509, 3.257, 18.584], [-6.752, 1.962, 18.574], [-16.871, -0.635, 18.588], [-11.115, -1.909, 18.548], [-15.398, -5.781, 18.602], [-8.39, 1.539, 20.92], [-17.104, -6.216, 20.92], [-12.747, -2.338, 20.92], [-14.199, 2.831, 20.92], [-18.556, -1.046, 20.92], [-10.569, -0.4, 20.92], [-12.021, 4.77, 20.92], [-14.926, -4.277, 20.92], [-16.378, 0.893, 20.92], [-13.473, -9.447, 20.92], [-11.295, 2.185, 20.92], [-12.747, 7.355, 20.92], [-15.652, -1.692, 20.92], [-9.843, -2.985, 20.92], [-14.199, -6.862, 20.92], [-14.926, 5.416, 20.92], [-9.116, 4.124, 20.92], [-12.021, -4.923, 20.92], [-13.473, 0.246, 20.92], [-17.83, -3.631, 20.92], [-9.358, -1.477, 23.276], [-10.811, 3.693, 23.276], [-13.715, -5.354, 23.276], [-15.168, -0.184, 23.276], [-19.524, -4.062, 23.276], [-14.442, 6.924, 23.276], [-15.894, -7.293, 23.276], [-11.537, -3.416, 23.276], [-12.989, 1.754, 23.276], [-17.346, -2.123, 23.276], [-13.715, 4.339, 23.276], [-7.906, 3.047, 23.276], [-18.072, 0.462, 23.276], [-12.263, -0.831, 23.276], [-16.62, -4.708, 23.276], [-10.085, 1.108, 23.276], [-11.537, 6.278, 23.276], [-14.442, -2.769, 23.276], [-15.894, 2.4, 23.276], [-12.989, -7.939, 23.276]]}, "structure_relaxed_by_DFT": {"cell_angstrom": [[-7.261, 6.462, 0.0], [-7.261, -12.925, 0.0], [0.0, 0.0, 28.776]], "elements": ["F", "F", "F", "F", "F", "F", "F", "F", "F", "F", "F", "F", "Li", "Li", "Li", "Li", "Li", "Li", "Y", "Y", "Y", "Y", "Y", "Y", "F", "F", "F", "F", "F", "F", "F", "F", "F", "F", "F", "F", "F", "F", "F", "F", "F", "F", "F", "F", "F", "F", "F", "F", "Li", "Li", "Li", "Li", "Li", "Li", "Y", "Y", "Y", "Y", "Y", "Y", "F", "F", "F", "F", "F", "F", "F", "F", "F", "F", "F", "F", "F", "F", "F", "F", "F", "F", "F", "F", "F", "F", "F", "F", "Li", "Li", "Li", "Li", "Li", "Li", "Y", "Y", "Y", "Y", "Y", "Y", "F", "F", "F", "F", "F", "F", "F", "F", "F", "F", "F", "F", "Al", "Al", "Al", "Al", "Al", "Al", "Al", "Al", "Al", "Al", "Al", "Al", "Al", "Al", "Al", "Sc", "Sc", "Sc", "Sc", "Sc", "Al", "Al", "Al", "Al", "Al", "Al", "Al", "Al", "Al", "Al", "Al", "Al", "Al", "Al", "Al", "Sc", "Sc", "Sc", "Sc", "Sc", "Al", "Al", "Al", "Al", "Al", "Al", "Al", "Al", "Al", "Al", "Al", "Al", "Al", "Al", "Al", "Sc", "Sc", "Sc", "Sc", "Sc", "Al", "Al", "Al", "Al", "Al", "Al", "Al", "Al", "Al", "Al", "Al", "Al", "Al", "Al", "Al", "Sc", "Sc", "Sc", "Sc", "Sc"], "positions_angstrom": [[-8.459, -5.653, 5.5], [-1.198, 0.809, 5.5], [-8.459, 0.809, 5.5], [-12.896, -5.433, 5.938], [-5.635, 1.029, 5.938], [-5.635, -5.433, 5.938], [-10.982, -1.295, 5.834], [-10.982, -7.757, 5.834], [-3.721, -1.295, 5.834], [-7.106, -8.415, 6.214], [-7.106, 4.51, 6.214], [-7.106, -1.952, 6.214], [-5.363, -7.232, 6.499], [-12.624, -7.232, 6.499], [-5.363, -0.77, 6.499], [-10.995, -4.193, 6.659], [-3.734, 2.269, 6.659], [-3.734, -4.193, 6.659], [-9.093, -0.933, 6.69], [-9.093, -7.395, 6.69], [-1.832, -0.933, 6.69], [-7.234, -4.217, 6.705], [-7.234, -10.68, 6.705], [-7.234, 2.245, 6.705], [-9.295, -3.234, 6.669], [-9.295, -9.696, 6.669], [-2.033, -3.234, 6.669], [-12.498, -3.502, 7.533], [-5.236, 2.961, 7.533], [-5.236, -3.502, 7.533], [-10.359, -5.683, 7.56], [-3.098, 0.779, 7.56], [-10.359, 0.779, 7.56], [-7.612, -6.054, 7.892], [-7.612, -12.516, 7.892], [-7.612, 0.409, 7.892], [-5.026, -7.472, 8.483], [-12.287, -7.472, 8.483], [-5.026, -1.01, 8.483], [-9.491, -1.293, 8.842], [-9.491, -7.755, 8.842], [-2.23, -1.293, 8.842], [-7.491, -3.393, 8.804], [-7.491, -9.855, 8.804], [-7.491, 3.07, 8.804], [-10.683, -3.844, 9.544], [-3.422, 2.619, 9.544], [-3.422, -3.844, 9.544], [-9.077, -2.888, 9.684], [-9.077, -9.35, 9.684], [-1.815, -2.888, 9.684], [-7.261, -6.119, 9.683], [-7.261, -12.582, 9.683], [-7.261, 0.343, 9.683], [-5.446, -9.35, 9.684], [-5.446, 3.574, 9.684], [-5.446, -2.888, 9.684], [-10.892, -6.119, 9.683], [-3.631, 0.343, 9.683], [-3.631, -6.119, 9.683], [-12.918, -5.142, 9.806], [-5.643, 1.308, 9.804], [-5.662, -5.135, 9.838], [-8.888, -5.641, 10.509], [-1.608, 0.856, 10.568], [-8.812, 0.838, 10.463], [-6.801, -7.688, 10.511], [-6.9, 5.182, 10.505], [-6.76, -1.292, 10.648], [-11.299, -1.502, 10.875], [-11.374, -7.999, 10.884], [-4.016, -1.54, 10.827], [-8.44, -3.14, 11.49], [-8.505, -9.503, 11.475], [-8.781, 3.413, 11.575], [-5.864, -9.676, 11.856], [-6.046, 3.124, 11.805], [-5.701, -3.284, 12.031], [-11.186, -5.626, 11.864], [-3.839, 0.819, 11.908], [-3.748, -5.387, 11.76], [-6.971, -12.275, 12.62], [-6.898, 0.523, 12.63], [-7.032, -5.762, 12.548], [-12.494, -4.658, 12.843], [-5.082, 1.911, 12.857], [-5.26, -5.006, 12.817], [-10.828, -1.719, 12.701], [-10.962, -8.108, 12.784], [-3.705, -1.055, 12.542], [-9.187, -4.932, 12.645], [-9.035, -11.261, 12.718], [-8.912, 1.421, 12.605], [-7.086, -1.742, 12.848], [-7.172, -8.008, 12.67], [-7.293, 4.849, 12.651], [-9.127, -0.825, 12.764], [-9.234, -7.22, 12.762], [-1.972, -0.63, 12.849], [-5.12, -7.396, 13.57], [-12.706, -7.987, 13.769], [-5.01, -1.027, 13.765], [-10.764, -3.49, 13.107], [-3.444, 3.015, 13.016], [-3.186, -4.958, 14.092], [-8.132, -3.51, 13.955], [-7.635, -9.798, 13.883], [-7.849, 2.989, 13.894], [-9.37, -1.46, 16.231], [-10.63, 3.716, 16.297], [-13.601, -5.424, 16.208], [-15.196, -0.241, 15.988], [-19.515, -4.145, 16.141], [-14.626, 6.869, 16.061], [-15.833, -7.261, 15.99], [-11.662, -3.461, 16.022], [-13.091, 1.673, 16.173], [-17.402, -2.193, 16.122], [-13.898, 4.315, 16.282], [-7.966, 3.038, 15.888], [-17.998, 0.446, 15.948], [-12.507, -0.901, 15.566], [-16.864, -4.814, 16.099], [-10.222, 1.089, 16.106], [-11.728, 6.114, 15.804], [-14.592, -2.918, 16.047], [-15.923, 2.407, 16.053], [-12.932, -7.983, 15.935], [-11.876, 0.652, 18.496], [-13.298, 5.848, 18.453], [-16.233, -3.234, 18.469], [-10.415, -4.518, 18.418], [-14.739, -8.37, 18.415], [-9.604, 2.611, 18.514], [-18.372, -5.173, 18.428], [-13.985, -1.269, 18.411], [-15.472, 3.891, 18.514], [-12.49, -6.458, 18.457], [-8.905, 0.016, 18.48], [-10.314, 5.224, 18.457], [-13.245, -3.865, 18.462], [-14.692, 1.3, 18.461], [-19.04, -2.58, 18.444], [-12.498, 3.265, 18.526], [-6.748, 1.976, 18.504], [-16.868, -0.626, 18.526], [-11.119, -1.912, 18.504], [-15.412, -5.781, 18.535], [-8.414, 1.532, 20.873], [-17.128, -6.223, 20.873], [-12.771, -2.346, 20.873], [-14.224, 2.824, 20.873], [-18.58, -1.053, 20.873], [-10.593, -0.407, 20.873], [-12.045, 4.763, 20.873], [-14.95, -4.284, 20.873], [-16.402, 0.885, 20.873], [-13.497, -9.454, 20.873], [-11.319, 2.178, 20.873], [-12.771, 7.348, 20.873], [-15.676, -1.7, 20.873], [-9.867, -2.992, 20.873], [-14.224, -6.869, 20.873], [-14.95, 5.409, 20.873], [-9.141, 4.116, 20.873], [-12.045, -4.931, 20.873], [-13.497, 0.239, 20.873], [-17.854, -3.638, 20.873], [-9.383, -1.484, 23.229], [-10.835, 3.686, 23.229], [-13.739, -5.362, 23.229], [-15.192, -0.192, 23.229], [-19.548, -4.069, 23.229], [-14.466, 6.917, 23.229], [-15.918, -7.3, 23.229], [-11.561, -3.423, 23.229], [-13.013, 1.747, 23.229], [-17.37, -2.13, 23.229], [-13.739, 4.332, 23.229], [-7.93, 3.039, 23.229], [-18.096, 0.454, 23.229], [-12.287, -0.838, 23.229], [-16.644, -4.715, 23.229], [-10.109, 1.101, 23.229], [-11.561, 6.271, 23.229], [-14.466, -2.777, 23.229], [-15.918, 2.393, 23.229], [-13.013, -7.946, 23.229]]}, "notes_on_the_results": {"warnings": ["The ceramic's top, from which the height is taken, is at its highest F, and 0.23 Å above the bare face's. Of the atoms in its outer 1 Å, 3 of 12 F have risen by 0.23 to 0.66 Å and 5 of 12 F have sunk by 0.30 to 0.41 Å. The rest have kept their heights within 0.1 Å."]}, "run_times": ["search of a film's placings with PET-MAD (188 atoms): 255 s on 16 vCPUs (AMD EPYC).", "r²SCAN+rVV10 relaxation of a slab, 5 runs (80 to 188 atoms): 44 to 894 s each on 16 vCPUs (AMD EPYC, Intel Xeon).", "r²SCAN+rVV10 levels of a slab (188 atoms): 160 s on 16 vCPUs (Intel Xeon)."]}